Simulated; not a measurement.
{"series": "SiH2Cl2* → SiHCl2* + H* on CoSi(100)", "what_changes": "the layer that covers the face", "about": "These values are gathered from the members' own records, and the series may have further members that aren't given here. A pair of members is compared in the methods that have both. The methods disagree on it if two put it in opposite orders, each by more than any stated margin, and it's otherwise too close to tell if one is within that margin. Signs are counted likewise. A percentage is null where the mean size is within the margin. Agreement between methods doesn't show that they're right.", "quantities": [{"quantity": "the top above the free molecule, in eV", "methods_and_checks": ["Plane-wave PAW DFT. rev-vdW-DF2 made the structures and vibrations, from starts that learned potentials proposed, and r²SCAN+rVV10, optB88-vdW and RPBE are single points on those structures. optB88-vdW is close kin to rev-vdW-DF2, so their agreement shows little. RPBE has no dispersion, so it binds large fragments too weakly, to the slab and to each other. A star marks what is adsorbed. Energies are electronic, with no zero-point energy unless they say so. PET-MAD ran with D3 dispersion. A covered cell keeps its whole layer, and no barrier to getting through that is counted. Against 15 barriers of small molecules on Ru, Rh, Ir and NiAl, derived from measurements (three are those of functionals that match molecular beams, one of them RPBE), the mean absolute error was 0.41 eV (46% of the mean size) in rev-vdW-DF2, 0.50 (55%) in r²SCAN+rVV10, 0.35 (39%) in optB88-vdW and 0.16 (18%) in RPBE. On average rev-vdW-DF2 put the 7 from the gas 0.56 eV (77%) too low, the 5 splittings on the surface 0.29 eV (31%) too low and the 3 recombinations 0.28 eV (22%) too high. In rev-vdW-DF2, 29 differences between them of over 0.2 eV (0.87 on average) were 58% off, and 86% had the right sign. So rev-vdW-DF2 missed our pass mark (0.2 eV and 25%, with differences under 50% off and 85% right in sign). RPBE met it. Trends between faces are barely tested. No measured case had a halogen, a precursor or a large ligand, or was on Mo or a silicide. That check is of clean faces. Among spectators only two values were checked, water's binding among O on Ru and CO's barrier to burning among O on Rh (with 0.44 of a layer, against the measured 0.5), and the mean absolute error was 0.18 eV (20% of the mean size) in rev-vdW-DF2, 0.33 (37%) in r²SCAN+rVV10, 0.18 (21%) in optB88-vdW and 0.27 (30%) in RPBE. These are too few for a pass."], "members": [{"member": "none", "rev-vdW-DF2": -1.36, "r²SCAN+rVV10": -1.54, "optB88-vdW": -1.28, "RPBE": -0.4}, {"member": "iPr-dad*, 1 in the cell, or 0.6 a nm² (iPr-dad is 1,4-diisopropyl-1,4-diazabutadiene, C8H16N2)", "note": "Its own record lists doubts.", "rev-vdW-DF2": -1.63, "r²SCAN+rVV10": -1.8, "optB88-vdW": -1.57, "RPBE": -0.47}, {"member": "iPr-amd*, 2 in the cell, or 1.3 a nm² (iPr-amd is N,N'-diisopropylacetamidinate, C8H17N2)", "note": "Its own record lists doubts.", "rev-vdW-DF2": -1.52, "r²SCAN+rVV10": -1.74, "optB88-vdW": -1.5, "RPBE": 0.09}, {"member": "(Cp)*, 3 in the cell, or 1.9 a nm² (Cp is cyclopentadienyl, C5H5)", "rev-vdW-DF2": -1.61, "r²SCAN+rVV10": -1.78, "optB88-vdW": -1.56, "RPBE": -0.48}, {"member": "(EtCp)*, 3 in the cell, or 1.9 a nm² (EtCp is ethylcyclopentadienyl, C7H9)", "note": "Its own record lists doubts.", "rev-vdW-DF2": -1.54, "r²SCAN+rVV10": -1.7, "optB88-vdW": -1.51, "RPBE": -0.23}, {"member": "acac*, 4 in the cell, or 2.6 a nm² (acac is acetylacetonate, C5H7O2)", "note": "Its own record lists doubts.", "r²SCAN+rVV10": -0.54, "optB88-vdW": -0.29, "RPBE": 1.27}, {"member": "Me-amd*, 5 in the cell, or 3.2 a nm² (Me-amd is N,N'-dimethylacetamidinate, C4H9N2)", "note": "On the lowest proposed path DFT couldn't converge this step's saddle, so the barrier is only an estimate, which may be too high or too low. Its own record lists doubts. ", "rev-vdW-DF2": -0.49, "r²SCAN+rVV10": -0.76, "optB88-vdW": -0.48, "RPBE": 1.38}, {"member": "CH2CHCH2*, 4 in the cell, or 3.4 a nm²", "note": "Its own record lists doubts. ", "rev-vdW-DF2": -0.86, "r²SCAN+rVV10": -1.13, "optB88-vdW": -0.8, "RPBE": 0.92}, {"member": "CO*, 4 in the cell, or 3.4 a nm²", "rev-vdW-DF2": -1.45, "r²SCAN+rVV10": -1.64, "optB88-vdW": -1.39, "RPBE": -0.37}, {"member": "PF3*, 5 in the cell, or 4.3 a nm²", "note": "Its own record lists doubts.", "rev-vdW-DF2": -0.73, "r²SCAN+rVV10": -1.05, "optB88-vdW": -0.73, "RPBE": 0.89}, {"member": "Cl*, 10 in the cell, or 8.5 a nm²", "note": "Its own record lists doubts.", "rev-vdW-DF2": 0.54, "r²SCAN+rVV10": 0.48, "optB88-vdW": 0.69, "RPBE": 2.12}, {"member": "Si*, 16 in the cell, or 13.7 a nm²", "note": "Its own record lists doubts.", "rev-vdW-DF2": 0.04, "r²SCAN+rVV10": 0.08, "optB88-vdW": 0.02}, {"member": "Co*, 24 in the cell, or 20.5 a nm²", "note": "The saddle's mode hardly changes the reacting Si–H distance, so it's mainly another motion, such as a turn, a slide or an approach to the slab. Its own record lists doubts.", "rev-vdW-DF2": -0.59, "optB88-vdW": -0.65, "RPBE": 0.36}]}]}